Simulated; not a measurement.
{"formula": "LiBrO4·3H2O", "space_group": "P6_3mc", "property": "phonon spectrum", "method": {"name": "harmonic phonons by finite displacements in r²SCAN+rVV10", "program": "The DFT code for the forces and phonopy 4.13 for the interpolation, with our own scripts for the force constants and sums", "known_error": "In our tests of r²SCAN on insulators without moments, the highest optical frequency at Γ, without any longitudinal shift, was typically 1.3% from the measured one (91 crystals) and the entropy at 298 K 1.2% (62), with nine in ten within about 6 and 4%, but one soft polar mode was 30% too low."}, "notes": ["The force constants are from frozen waves at 4 distinct wavevectors, on a superlattice that is at least 10 Å across.", "The LO–TO splitting is from Born charges and ε∞ found by perturbation theory with r²SCAN.", "The optical frequencies at Γ are without the shift of the longitudinal modes.", "The sums over the modes are given whether or not the crystal survives to each temperature, and leave out anharmonicity and thermal expansion.", "An instability between the calculated wavevectors could be missed, as could a weak one to a uniform strain.", "The Debye temperature is that of a Debye spectrum with the same mean frequency, and can lie far from the usual one, which rests on the sound waves.", "The dispersion's lines are in the reciprocal axes of the conventional cell, and run from Γ up to the wave that doubles the primitive cell. A point with * is interpolated, which is least sure for the lowest branches, and can make a real mode imaginary. At ζ = 0 the longitudinal modes have their shift for that direction.", "The remaining notes are on the crystal's structure and ground state.", "The gap in r²SCAN+rVV10 is typically 20 to 30% too narrow, by our tests."], "caution": "Some of these results are doubtful; see the notes after them.", "structure": {"cell": {"a": 7.719, "c": 5.309}, "sites": [["Li", "2a", 0, 0, 0], ["H", "12d", 0.0652, 0.3301, 0.2463], ["Br", "2b", "1/3", "2/3", 0.7861], ["O", "2b", "1/3", "2/3", 0.0908], ["O", "6c", 0.1209, 0.8791, 0.2498], ["O", "6c", 0.4475, 0.5525, 0.6802]], "relaxed_in": "r²SCAN+rVV10", "starting_structure": "a measured one from the Crystallography Open Database"}, "values": {"has_imaginary_modes": false, "highest_frequency_cm-1": 3714, "optical_frequencies_at_gamma_cm-1": [65, 81, 84, 84, 90, 98, 98, 109, 124, 124, 142, 142, 160, 160, 163, 184, 184, 191, 195, 195, 215, 215, 234, 236, 236, 282, 289, 289, 309, 317, 334, 334, 344, 344, 371, 371, 390, 394, 407, 407, 407, 412, 412, 421, 479, 479, 484, 493, 493, 500, 522, 547, 547, 604, 604, 650, 688, 688, 702, 702, 704, 814, 816, 859, 859, 883, 883, 886, 903, 1626, 1626, 1630, 1630, 1655, 1700, 3620, 3620, 3630, 3630, 3639, 3661, 3670, 3672, 3677, 3677, 3682, 3682], "highest_longitudinal_frequency_at_gamma_cm-1": 3714, "frequencies_at_zone_boundary_cm-1": {"M": [49, 50, 60, 67, 68, 88, 98, 101, 114, 118, 122, 125, 129, 139, 140, 149, 158, 164, 177, 186, 187, 196, 204, 217, 228, 233, 246, 254, 280, 289, 289, 303, 316, 332, 333, 337, 337, 372, 374, 391, 392, 402, 412, 414, 416, 429, 437, 470, 477, 487, 494, 500, 501, 517, 545, 554, 594, 639, 656, 681, 686, 698, 704, 711, 814, 815, 858, 883, 887, 890, 893, 899, 1626, 1633, 1638, 1643, 1667, 1672, 3619, 3621, 3627, 3628, 3633, 3659, 3672, 3672, 3678, 3684, 3704, 3709], "L": [60, 60, 70, 70, 95, 95, 105, 105, 117, 117, 128, 128, 134, 134, 139, 139, 161, 161, 169, 169, 196, 196, 200, 200, 228, 228, 236, 236, 291, 291, 328, 328, 331, 331, 341, 341, 343, 343, 401, 401, 407, 407, 411, 411, 424, 424, 430, 430, 505, 505, 512, 512, 576, 576, 603, 603, 612, 612, 641, 641, 655, 655, 700, 700, 815, 815, 873, 873, 875, 875, 912, 912, 1629, 1629, 1643, 1643, 1654, 1654, 3623, 3623, 3630, 3630, 3633, 3633, 3672, 3672, 3681, 3681, 3699, 3699], "A": [65, 65, 65, 65, 69, 69, 98, 98, 104, 104, 104, 104, 144, 144, 144, 144, 169, 169, 177, 177, 192, 192, 192, 192, 223, 223, 223, 223, 297, 297, 329, 329, 329, 329, 343, 343, 343, 343, 402, 402, 408, 408, 408, 408, 416, 416, 428, 428, 513, 513, 513, 513, 571, 571, 608, 608, 608, 608, 656, 656, 656, 656, 700, 700, 815, 815, 873, 873, 873, 873, 915, 915, 1628, 1628, 1628, 1628, 1672, 1672, 3624, 3624, 3624, 3624, 3646, 3646, 3671, 3671, 3679, 3679, 3679, 3679]}, "dispersion_cm-1": {"(ζ, 0, 0)": {"ζ = 0": [0, 0, 0, 65, 81, 84, 84, 90, 98, 98, 109, 124, 126, 142, 148, 160, 163, 164, 184, 184, 191, 195, 195, 215, 234, 236, 236, 236, 282, 289, 289, 309, 317, 334, 334, 344, 344, 371, 371, 390, 394, 407, 407, 411, 411, 421, 434, 479, 479, 484, 493, 497, 500, 522, 547, 547, 604, 650, 655, 688, 688, 702, 702, 704, 814, 816, 859, 883, 883, 886, 893, 903, 1626, 1630, 1630, 1637, 1655, 1700, 3620, 3620, 3630, 3633, 3639, 3661, 3670, 3672, 3677, 3682, 3682, 3714], "ζ = 1/4*": [27, 35, 56, 68, 77, 81, 91, 95, 100, 109, 120, 122, 124, 139, 145, 154, 162, 167, 184, 185, 186, 196, 199, 216, 232, 234, 241, 245, 281, 289, 289, 306, 317, 333, 335, 339, 341, 372, 372, 390, 393, 404, 410, 411, 413, 426, 436, 474, 478, 486, 493, 498, 500, 520, 546, 550, 599, 647, 653, 684, 687, 699, 703, 709, 814, 816, 859, 883, 885, 887, 893, 901, 1626, 1632, 1634, 1643, 1653, 1692, 3619, 3620, 3629, 3632, 3633, 3660, 3671, 3672, 3677, 3683, 3693, 3713], "ζ = 1/2": [49, 50, 60, 67, 68, 88, 98, 101, 114, 118, 122, 125, 129, 139, 140, 149, 158, 164, 177, 186, 187, 196, 204, 217, 228, 233, 246, 254, 280, 289, 289, 303, 316, 332, 333, 337, 337, 372, 374, 391, 392, 402, 412, 414, 416, 429, 437, 470, 477, 487, 494, 500, 501, 517, 545, 554, 594, 639, 656, 681, 686, 698, 704, 711, 814, 815, 858, 883, 887, 890, 893, 899, 1626, 1633, 1638, 1643, 1667, 1672, 3619, 3621, 3627, 3628, 3633, 3659, 3672, 3672, 3678, 3684, 3704, 3709]}, "(ζ, ζ, 0)": {"ζ = 0": [0, 0, 0, 65, 81, 84, 84, 90, 98, 98, 109, 124, 126, 142, 148, 160, 163, 164, 184, 184, 191, 195, 195, 215, 234, 236, 236, 236, 282, 289, 289, 309, 317, 334, 334, 344, 344, 371, 371, 390, 394, 407, 407, 411, 411, 421, 434, 479, 479, 484, 493, 497, 500, 522, 547, 547, 604, 650, 655, 688, 688, 702, 702, 704, 814, 816, 859, 883, 883, 886, 893, 903, 1626, 1630, 1630, 1637, 1655, 1700, 3620, 3620, 3630, 3633, 3639, 3661, 3670, 3672, 3677, 3682, 3682, 3714], "ζ = 1/3*": [51, 56, 56, 75, 76, 76, 99, 105, 115, 115, 119, 132, 132, 140, 140, 143, 162, 162, 174, 187, 187, 200, 200, 224, 224, 233, 253, 253, 279, 289, 289, 302, 316, 332, 332, 336, 336, 373, 373, 392, 392, 403, 403, 415, 419, 430, 441, 472, 472, 488, 499, 499, 500, 516, 548, 548, 616, 616, 656, 683, 683, 694, 710, 710, 815, 815, 859, 885, 885, 890, 896, 896, 1628, 1628, 1642, 1654, 1663, 1663, 3620, 3622, 3622, 3631, 3631, 3659, 3672, 3672, 3678, 3685, 3706, 3706], "ζ = 1/2": [49, 50, 60, 67, 68, 88, 98, 101, 114, 118, 122, 125, 129, 139, 140, 149, 158, 164, 177, 186, 187, 196, 204, 217, 228, 233, 246, 254, 280, 289, 289, 303, 316, 332, 333, 337, 337, 372, 374, 391, 392, 402, 412, 414, 416, 429, 437, 470, 477, 487, 494, 500, 501, 517, 545, 554, 594, 639, 656, 681, 686, 698, 704, 711, 814, 815, 858, 883, 887, 890, 893, 899, 1626, 1633, 1638, 1643, 1667, 1672, 3619, 3621, 3627, 3628, 3633, 3659, 3672, 3672, 3678, 3684, 3704, 3709]}, "(0, 0, ζ)": {"ζ = 0": [0, 0, 0, 66, 81, 84, 84, 90, 98, 98, 109, 124, 124, 142, 142, 160, 160, 163, 184, 184, 191, 195, 195, 215, 215, 234, 236, 236, 282, 289, 289, 309, 329, 334, 334, 344, 344, 371, 371, 390, 407, 407, 407, 409, 411, 411, 421, 479, 479, 484, 493, 493, 500, 547, 547, 604, 604, 650, 688, 688, 688, 702, 702, 704, 814, 816, 859, 859, 883, 883, 903, 922, 1626, 1626, 1630, 1630, 1656, 1700, 3620, 3620, 3630, 3630, 3639, 3661, 3670, 3672, 3677, 3677, 3682, 3682], "ζ = 1/4*": [35, 35, 47, 81, 81, 83, 87, 98, 98, 105, 106, 114, 114, 142, 142, 163, 163, 167, 172, 172, 187, 206, 206, 216, 218, 218, 226, 226, 288, 305, 305, 306, 334, 334, 343, 343, 360, 360, 362, 394, 407, 407, 408, 409, 409, 410, 420, 480, 499, 499, 508, 508, 510, 559, 559, 611, 611, 627, 669, 669, 689, 689, 692, 704, 814, 815, 864, 864, 880, 880, 907, 921, 1627, 1627, 1630, 1630, 1660, 1691, 3621, 3621, 3628, 3628, 3640, 3656, 3670, 3672, 3677, 3677, 3681, 3681], "ζ = 1/2": [65, 65, 65, 65, 69, 69, 98, 98, 104, 104, 104, 104, 144, 144, 144, 144, 169, 169, 177, 177, 192, 192, 192, 192, 223, 223, 223, 223, 297, 297, 329, 329, 329, 329, 343, 343, 343, 343, 402, 402, 408, 408, 408, 408, 416, 416, 428, 428, 513, 513, 513, 513, 571, 571, 608, 608, 608, 608, 656, 656, 656, 656, 700, 700, 815, 815, 873, 873, 873, 873, 915, 915, 1628, 1628, 1628, 1628, 1672, 1672, 3624, 3624, 3624, 3624, 3646, 3646, 3671, 3671, 3679, 3679, 3679, 3679]}}, "density_of_states": {"bin_width_cm-1": 200, "percent_of_modes": [24, 21, 17, 9, 9, 0, 0, 0, 7, 0, 0, 0, 0, 0, 0, 0, 0, 0, 13]}, "mean_frequency_cm-1": 907, "mean_frequency_by_element_cm-1": {"Li": 360, "H": 1682, "Br": 328, "O": 404}, "debye_temperature_of_the_mean_frequency_K": 1740, "widest_gap_cm-1": 1919, "branch_groups": [{"branches": 28, "range_cm-1": [0, 254], "kinetic_energy_percent": {"O": 77, "Br": 12}}, {"branches": 36, "range_cm-1": [279, 711], "kinetic_energy_percent": {"H": 47, "O": 36, "Li": 14}}, {"branches": 2, "range_cm-1": [814, 816], "kinetic_energy_percent": {"O": 100}}, {"branches": 6, "range_cm-1": [858, 922], "kinetic_energy_percent": {"O": 75, "Br": 23}}, {"branches": 6, "range_cm-1": [1626, 1700], "kinetic_energy_percent": {"H": 93}}, {"branches": 6, "range_cm-1": [3619, 3661], "kinetic_energy_percent": {"H": 96}}, {"branches": 6, "range_cm-1": [3670, 3714], "kinetic_energy_percent": {"H": 93}}], "zero_point_energy_meV_per_atom": 168.7, "vibrational_free_energy_meV_per_atom": {"50 K": 168, "100 K": 167, "200 K": 159, "298 K": 146, "600 K": 76, "1000 K": -61}, "vibrational_entropy_J_per_K_mol_atoms": {"50 K": 1.4, "100 K": 4.4, "200 K": 10.6, "298 K": 15.8, "600 K": 27.6, "1000 K": 37.7}, "isochoric_heat_capacity_J_per_K_mol_atoms": {"50 K": 2.7, "100 K": 6.4, "200 K": 11.6, "298 K": 14.7, "600 K": 18.7, "1000 K": 20.8}, "isochoric_specific_heat_at_298_K_J_per_g_K": 1.07, "mean_on_site_force_constant_N_per_m": {"Li": 60, "H": 284, "Br": 1023, "O": 396}, "rms_displacement_along_one_axis_at_298_K_Å": {"Li": 0.141, "H": 0.202, "Br": 0.114, "O": 0.145}, "rms_displacement_along_one_axis_at_0_K_Å": {"Li": 0.09, "H": 0.154, "Br": 0.044, "O": 0.073}, "rms_displacement_by_axis_at_298_K_Å": {"Li": {"c": 0.136, "perpendicular to c": 0.144}, "H": {"c": 0.227, "perpendicular to c": 0.189}, "Br": {"c": 0.133, "perpendicular to c": 0.103}, "O": {"c": 0.163, "perpendicular to c": 0.135}}}, "ground_state": {"method": "r²SCAN+rVV10", "program": "dft", "energy_above_hull_meV_per_atom": 93, "magnetic_order": "none"}, "notes_on_the_results": {"notes": ["The zone's boundary is listed only where a wave doubles the cell. The softest mode there has 53% of its kinetic energy on Br and 47% on O, and moves the atoms mostly along c. O moves furthest.", "The displacements are rough, since they rest on long waves that slide layers, chains or molecules past one another.", "The remaining notes are on the crystal's structure and ground state.", "Its volume ends 7% smaller than in the measured structure from which it began. The calculation leaves out thermal and zero-point expansion."]}, "run_times": {"this_property": ["r²SCAN+rVV10 single point (30 atoms, 72 k-points): 22 s on 4 vCPUs (AMD EPYC).", "r²SCAN+rVV10 single point, 80 runs: from 7 s (30 atoms, 72 k-points) to 24 s (60 atoms, 36 k-points) on 16 vCPUs (AMD EPYC), summing to 21 min.", "r²SCAN DFPT permittivity and Born charges with their ground state (30 atoms, 45 k-points, further k-points of its own for the field's response): 15 s on 16 vCPUs (AMD EPYC).", "phonopy, phonon spectrum and thermal properties from given force constants (30 atoms): 6 s on 4 vCPUs (AMD EPYC).", "phonopy, phonon density of states from given force constants (30 atoms): 3 s on 4 vCPUs (AMD EPYC).", "phonopy, phonon dispersion from given force constants (30 atoms): 2 s on 4 vCPUs (AMD EPYC).", "Together these used 5.7 vCPU-hours."]}}